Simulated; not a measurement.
{"formula": "Eu3UO7", "space_group": "P-1", "property": "magnetic ground state among collinear orders", "method": {"name": "r²SCAN", "program": "dft", "known_error": "On compounds whose moments are Eu's in our tests, it told rightly whether a magnet has a net moment or is an antiferromagnet in 40 of 65, gave a net moment to 25 of the 51 antiferromagnets, and gave moments to all 6 that have no magnetic order. Its competing phases and elements may have used any of our builds. Put on one zero, their energies agreed within 0.13 meV per atom in nine of ten, but about one magnetic run in fifty ended in another state."}, "notes": ["The moments are spins alone, and a site's is that within a sphere whose radius is about 0.4 of its atom's shortest bond.", "A label such as Eu1 counts that element's sites, in the structure's order.", "The values with spin–orbit coupling rest on a further run, with no atom moved and the spins started along c. All the others leave it out.", "The polarisation is averaged over about 0.1 eV.", "r²SCAN can make the volume of a compound of divalent Eu 5% too small. It also binds trivalent Eu too weakly, by about 0.6 eV for each Eu atom beyond its usual error, in our test against measurement.", "r²SCAN can choose the wrong magnetic order in a metal."], "caution": "Some of these results are doubtful; see the notes after them.", "structure": {"cell": {"a": 6.614, "b": 6.685, "c": 7.979, "alpha": 89.71, "beta": 72.68, "gamma": 81.72}, "sites": [["Eu", "2i", 0.004, 0.5371, 0.2481], ["Eu", "2i", 0.465, 0.2776, 0.3807], ["Eu", "2i", 0.4821, 0.2642, 0.8863], ["U", "1a", 0, 0, 0], ["U", "1b", 0, 0, 0.5], ["O", "2i", 0.063, 0.2854, 0.0168], ["O", "2i", 0.0699, 0.2909, 0.453], ["O", "2i", 0.0957, 0.8823, 0.2249], ["O", "2i", 0.3101, 0.9323, 0.472], ["O", "2i", 0.33, 0.9369, 0.8795], ["O", "2i", 0.3551, 0.4367, 0.666], ["O", "2i", 0.361, 0.4491, 0.1556]], "relaxed_in": "r²SCAN", "starting_structure": "a guess, made by putting other elements into another crystal's structure, and relaxing or resizing it with learned potentials"}, "values": {"magnetic_order": "ferromagnetic", "kind_of_order_is_decided_in_this_method": false, "net_moment_μB_per_formula_unit": 19.0, "magnetisation_T": 1.33, "site_moments_μB": {"Eu1": 6.09, "Eu2": 6.19, "Eu3": 6.21, "U1": 0.16, "U2": 0.07, "O1": -0.03, "O2": -0.03, "O5": -0.04, "O6": -0.11, "O7": -0.12}, "spin_polarisation_at_fermi_level_percent": 100, "whole_band_gap_of_the_insulating_spin_eV": 2.37, "with_spin_orbit": {"sizes_of_spin_moments_μB": {"Eu": {"from": 6.06, "to": 6.17}, "U": 0.1}, "net_spin_moment_μB_per_formula_unit": 18.89}, "without_it_on_the_same_k_points": {"sizes_of_spin_moments_μB": {"Eu": {"from": 6.1, "to": 6.21}, "U": 0.11}, "net_spin_moment_μB_per_formula_unit": 19.0}, "list_of_orders": [{"order": "parallel spins", "energy_meV_per_magnetic_atom": 0}, {"order": "spins opposed in none of the Eu1–Eu2 pairs at 3.66 Å, none of the Eu3–Eu3 pairs at 3.72 Å and all at 3.97 Å", "energy_meV_per_magnetic_atom": 2.6}, {"order": "spins opposed in all of the Eu1–Eu2 pairs at 3.66 Å, none of the Eu3–Eu3 pairs at 3.72 Å and none at 3.97 Å", "energy_meV_per_magnetic_atom": 4.3}]}, "ground_state": {"method": "r²SCAN", "program": "dft", "energy_above_hull_meV_per_atom": 0}, "notes_on_the_results": {"notes": ["By their coarse meshes of k-points, the list's energies can be several meV off.", "Its Eu has a moment of about 6 μB, which marks it as trivalent, or nearly so. The real trivalent ion has no moment in its ground state, since its orbital moment, which is left out here, cancels its spin. r²SCAN also puts its one empty majority-spin 4f level at or just above the Fermi level, which closes any real gap or makes it far too narrow.", "The magnetic order is undecided, since the lowest states are too close to rank with confidence. One of them has opposed spins and no net moment, and the values are for another.", "This is the lowest state found from 36 collinear starts. The list's distances and energies, per Eu, are from rougher runs with fewer k-points, on the structure relaxed from parallel spins. With the two compared states relaxed and with the full k-points, the best other state lies 2.3 meV per Eu higher. The list leaves out further states, from +5.1 up.", "The ground state's Fermi level lies about 0.1 eV above a gap of about 0.3 eV, with 2 electrons between them for every 22 atoms. It is a half-metal, with its gap in the minority spin. r²SCAN puts europium's filled 4f states too high, which often closes a gap, and then makes its magnetic order and spin polarisation unreliable. In that functional the crystal's electrons nearly fill whole bands, so the real one may well be a semiconductor."]}}